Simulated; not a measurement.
{"formula": "Ni5Ge", "space_group": "Cmme", "property": "plasma frequency and Fermi velocity", "method": {"name": "r²SCAN", "program": "The DFT code and BoltzTraP2 26.3.1", "known_error": "In our tests on 28 metals, its plasma frequencies missed the measured ones by 13% in the median and were mostly too high, most of all in the magnets Fe and FeSn, at 1.7 and 2.6 times the measured."}, "notes": ["BoltzTraP2 interpolated the bands from 2527 irreducible k-points. The sums over the Fermi surface are at 300 K, without spin–orbit coupling. The plasma frequency is Drude's, unscreened. All electrons are taken to have one mean free path λ, which isn't calculated. Correlations that make electrons heavier are left out.", "These are the figures of the magnetic order that is given, and can change much with that order.", "The remaining notes are on the crystal's structure and ground state.", "r²SCAN can give a metal moments that are too large, or that the real one lacks, and can choose the wrong order."], "values": {"plasma_frequency_eV": 2.55, "rms_fermi_velocity_1e5_m_per_s": 1.67, "resistivity_times_mean_free_path_1e-16_ohm_m2": 14.5, "lowest_plasma_frequency_eV": 1.98, "highest_plasma_frequency_eV": 2.97, "resistivity_times_mean_free_path_along_best_axis_1e-16_ohm_m2": 11.2, "resistivity_times_mean_free_path_along_worst_axis_1e-16_ohm_m2": 24.3}, "structure": {"cell": {"a": 5, "b": 6.884, "c": 7.583}, "sites": [["Ni", "4a", 0.25, 0, 0], ["Ni", "4g", 0, 0.25, 0.1728], ["Ni", "4g", 0, 0.25, 0.4992], ["Ni", "8l", 0.25, 0, 0.3366], ["Ge", "4g", 0, 0.25, 0.8337]], "relaxed_in": "r²SCAN", "starting_structure": "a calculated one, made by putting other elements into a structure from the Materials Project or the Crystallography Open Database and relaxing it with the learned potential PET-OMat"}, "ground_state": {"method": "r²SCAN", "program": "dft", "energy_above_hull_meV_per_atom": 41, "magnetic_order": "antiferromagnetic"}, "notes_on_the_results": {"notes": ["The plasma frequency is 2.97 eV along b, 2.60 along a and 1.98 along c, with a root mean square of 2.55. On their own k-mesh, these sums have 0.97 states per eV and atom at the Fermi level.", "The resistivity times λ is 11.2 × 10⁻¹⁶ Ω m² along b, 13.1 along a and 24.3 along c, with a harmonic mean of 14.5."]}, "run_times": {"this_property": ["r²SCAN single point with band energies (24 atoms, 384 k-points, bands at 72 k-points, spin-polarised): 4.8 min on 4 vCPUs (Intel Xeon Platinum 8488C).", "r²SCAN single point with band energies, 18 runs (24 atoms, 384 k-points, spin-polarised): from 75 s (bands at 194 k-points) to 5.5 min (bands at 205 k-points) on 16 vCPUs, summing to 39 min.", "r²SCAN single point with band energies, 11 runs (24 atoms, 384 k-points, spin-polarised): from 6 s (bands at 194 k-points) to 6 s (bands at 200 k-points) on one H100 GPU, summing to 67 s.", "BoltzTraP2, band interpolation and Boltzmann transport, 5 runs (24 atoms): from 6 s (36 bands, 72 irreducible k-points) to 47 s (42 bands, 2,527 irreducible k-points) on 4 vCPUs (Intel Xeon), summing to 82 s.", "Together these used 11 vCPU-hours and 67 s of an H100."]}}